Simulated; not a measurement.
{"material": "amorphous La₂O₃", "defect": "H in place of O", "method": "These results are calculated by density functional theory, in the hybrid HSE06 unless a key names another functional. The film is modelled by 6 periodic cells, with no surface, which were chosen from 9 for a low energy and a wide gap. First the learned potential PET-MAD-S 1.6 quenched them from the melt at about 400 K/ps, with springs to keep hot anions from pairing. r²SCAN then aged each by keeping whichever of over 100 local disturbances lowered it, and r²SCAN+rVV10 relaxed it to zero stress. Plain r²SCAN then relaxed its atoms once more. Each site is a random O atom of a cell. The film only relaxes about the defect, and isn't melted or annealed with it, so an impurity that was there during growth may be bonded otherwise. Our plane-wave PAW DFT code relaxed each charge at fixed volume and spin, first in r²SCAN (500 eV) from distorted starts and from the neighbouring charges' structures, and then in HSE06 (450 eV) from the best of those, at Γ. Spin–orbit coupling and zero-point motion are left out. Charged cells have Kumagai and Oba's correction, and vertical levels that of Gake et al., both in our own code, with the film's dielectric constants from perturbation theory in r²SCAN, at Γ in one to three of its cells.", "known_error": "In our tests, mostly on vacancies, H and main-group guests in oxides and nitrides, a site's thermodynamic level in HSE06 moved by 0.05 eV in VASP at the same structures (root mean square), by 0.2 in a cell four times as large, and by 0.2 with 60% more starts, which moved a mean of six sites by 0.1. Most hardly moved, and a few by 1 eV or more. Those starts moved HSE06's vertical levels by 0.4 eV, and formation energies in both HSE06 and r²SCAN by 0.2, apart from two sites in Si₃N₄. Where we compared them, HSE06's gaps of such cells lay from about 1.5 eV under measured ones (SiO₂ and AlN) to about 1 over (Nb₂O₅), so whether a level near an edge is in a real film's gap isn't settled.", "check_against_measurements": "In HSE06, eleven vertical levels in amorphous oxides were 0.9 eV from measured absorption, photoemission and detrapping energies (root mean square), which misses our bar of 0.6, though an absorption also has the attraction that these leave out. The error in a change was 1.2 eV, against 2.1 for predicting none. HSE06's thermodynamic levels in two silicate glasses failed against redox potentials in melts: under 80% of pairs were in order, and changes were worse than predicting none. A melt compensates each charge and these cells don't, and the errors follow the defect's charge, by about 1 eV for each unit.", "definitions": "A level is the Fermi level at which two relaxed charges are equal in energy, whatever barrier lies between them. A vertical level keeps the atoms of its first charge, and has no attraction between electron and hole. Each method's edges are its own highest filled and lowest empty levels of the same cell with nothing added. They can be tail states, and they and the film's own traps can lie on the miscoordinated atoms that a fast quench leaves. U is the level at which a charge gains an electron less that at which it loses one. It is given only at sites where every carrier is on or beside the defect, so its mean needn't be the difference of the mean levels. A carrier counts as spread if under about half of it lies in a sphere of 15 atoms' volume. So small a cell can't hold a shallow, hydrogen-like state. A state with no unpaired electron is spin-restricted. Each method has its own state of each charge, which is the lowest that it found, except that one with a spread carrier has to be 0.7 eV lower to count, and one with a carrier trapped elsewhere 0.5 eV. Charges that weren't tried can be lower, as the film itself can trap further carriers. A bond is any contact within 0.45 Å of the covalent radii's sum that no third atom bridges at over 80°. Formation energies have the Fermi level at the method's own valence edge, and exchange atoms with H₂ molecules and O₂ molecules. They leave out what the glass itself gained, where undoing the defect shows a gain. An atom's spin or share is that in its Voronoi cell.", "charges_tried": ["+1", "0", "−1"], "site": "5 of 6", "place_angstrom": [10.91, 5.13, 6.61], "bonds_of_the_O_that_was_there_in_r2scan": "La at 2.38, La at 2.52, La at 2.60, La at 2.87 Å", "the_host_cells_atoms_by_number_of_bonds_in_r2scan": {"La": {"5": 8, "6": 17, "7": 15, "8": 2}, "O": {"3": 3, "4": 47, "5": 12, "6": 1}}, "structure_before_relaxing_made_from_the_r2scan_host": {"lattice_angstrom": [[12.421, 0.421, 0.186], [0.425, 12.312, 0.241], [0.185, 0.238, 12.143]], "positions_angstrom": {"La1": [4.16, 7.69, 5.84], "La2": [9.65, 11.9, 9.86], "La3": [10.95, 7.91, 4.19], "La4": [7.41, 8.99, 4.88], "La5": [1.46, 9.87, 4.12], "La6": [0.98, 8.54, 7.6], "La7": [1.62, 6.64, 2.17], "La8": [3.49, 9.17, 10.96], "La9": [10.35, 8.55, 9.67], "La10": [2.48, 11.75, 0.96], "La11": [3.89, 10.97, 7.68], "La12": [0.43, 1.17, 6.45], "La13": [2.88, 1.97, 9.9], "La14": [11.09, 0.85, 3.43], "La15": [5.96, 11.67, 10.76], "La16": [8.38, 11.49, 2.75], "La17": [4.83, 6.02, 12.04], "La18": [8.47, 5.75, 6.68], "La19": [6.52, 2.39, 9.13], "La20": [6.88, 8.6, 8.55], "La21": [10.77, 6.17, 0.32], "La22": [4.8, 8.68, 2.32], "La23": [4.47, 5.54, 8.35], "La24": [11.04, 4.44, 4.1], "La25": [4.81, 12.5, 3.65], "La26": [1.34, 4.95, 6.2], "La27": [11.62, 10.38, 1.04], "La28": [1.58, 5.58, 10.2], "La29": [1.01, 11.6, 9.94], "La30": [7.2, 2.44, 3.92], "La31": [7.65, 8.65, 12.23], "La32": [7.83, 6.08, 2.73], "La33": [10.48, 10.85, 6.29], "La34": [9.29, 2.31, 6.63], "La35": [1.57, 3.12, 1.08], "La36": [8.09, 5.39, 10.48], "La37": [11.13, 4.41, 8.86], "La38": [4.08, 2.4, 6.28], "La39": [5.24, 2.47, 0.69], "La40": [7.07, 12.0, 6.69], "La41": [11.02, 2.14, 12.18], "La42": [4.62, 4.96, 3.65], "O43": [3.0, 7.71, 3.79], "O44": [6.21, 4.19, 10.94], "O45": [0.93, 1.55, 11.61], "O46": [8.65, 6.51, 12.48], "O47": [6.22, 6.57, 7.38], "O48": [0.17, 11.58, 5.33], "O49": [8.94, 6.93, 8.77], "O50": [10.26, 6.12, 2.58], "O51": [5.58, 9.43, 6.55], "O52": [8.47, 3.92, 8.38], "O53": [4.4, 3.28, 8.46], "O54": [2.92, 3.92, 11.28], "O55": [3.86, 4.99, 5.91], "O56": [12.84, 6.0, 4.26], "O57": [6.54, 7.21, 10.6], "O58": [2.16, 9.82, 9.03], "O59": [6.74, 2.1, 6.32], "O60": [6.37, 0.97, 2.03], "O61": [1.81, 2.81, 5.64], "O62": [5.86, 7.16, 4.21], "O63": [1.36, 10.24, 11.85], "O64": [5.23, 9.75, 0.22], "O65": [5.13, 9.86, 9.39], "O66": [8.86, 0.67, 4.42], "O67": [4.46, 12.48, 5.9], "O68": [12.52, 8.84, 2.68], "O69": [11.47, 10.37, 8.65], "O70": [3.43, 11.86, 10.85], "O71": [0.65, 5.27, 0.39], "O72": [5.96, 6.87, 1.39], "O73": [3.56, 6.82, 10.21], "O74": [2.58, 9.47, 6.21], "O75": [9.76, 10.01, 4.17], "O76": [1.96, 0.55, 8.1], "O77": [4.83, 2.62, 4.08], "O78": [1.05, 4.01, 8.54], "O79": [11.15, 2.11, 8.19], "O80": [6.52, 4.14, 2.39], "O81": [6.75, 11.35, 4.43], "O82": [8.04, 13.15, 10.68], "O83": [10.39, 4.28, 11.19], "O84": [0.61, 11.32, 2.32], "O85": [4.95, 1.61, 10.93], "O86": [12.11, 9.07, 5.85], "O87": [11.63, 2.87, 2.13], "O88": [8.2, 9.97, 10.22], "O89": [8.64, 4.17, 4.69], "O90": [7.45, 9.22, 2.36], "O91": [10.29, 12.47, 1.75], "O92": [10.29, 8.6, -0.15], "O93": [3.28, 4.7, 1.86], "O94": [2.38, 6.64, 7.57], "O95": [11.16, 2.42, 5.19], "O96": [3.21, 1.4, 1.52], "O97": [11.44, 12.35, 11.29], "O98": [5.79, 12.6, 8.54], "O99": [9.22, 12.53, 7.67], "O100": [3.27, 7.61, 0.82], "O101": [3.46, 10.71, 2.91], "O102": [8.82, 7.14, 4.86], "O103": [11.84, 6.82, 9.96], "O104": [8.43, 9.8, 6.94], "H105": [10.91, 5.13, 6.61]}}, "gap_in_hse06_ev": 4.7, "gap_in_r2scan_ev": 3.69, "levels": [{"charges": "+1/0", "above_valence_edge_in_hse06_ev": 3.99, "below_conduction_edge_in_hse06_ev": 0.7, "above_valence_edge_in_r2scan_ev": 3.34, "notes_on_hse06": ["Here a carrier lies mainly on the film's atoms beyond the defect's first neighbours at charge 0, in a trap that the film has anyway or that the defect made."]}, {"charges": "0/−1", "above_valence_edge_in_hse06_ev": 4.09, "below_conduction_edge_in_hse06_ev": 0.6, "above_valence_edge_in_r2scan_ev": 3.63, "notes_on_hse06": ["Here a carrier lies mainly on the film's atoms beyond the defect's first neighbours at charge 0 and −1, in a trap that the film has anyway or that the defect made."]}], "states_in_hse06": [{"charge": "+1", "unpaired_electrons": 0, "lowest_of_the_charges_tried_at_fermi_levels": "below 3.99 eV", "formation_energy_in_hse06_ev": 0.7, "formation_energy_in_r2scan_ev": 1.71, "correction_included_in_hse06_ev": 0.03, "bonds_of_the_added_H": "La at 2.61, La at 2.73 Å", "unpaired_electrons_tried_in_either_method": [0], "starts": {"HSE06": 3, "r²SCAN": 8}, "largest_force_ev_per_angstrom": 0.019, "relaxed_positions_of_atoms_that_moved_over_0.15_angstrom": {"La5": [1.56, 9.94, 4.22], "La9": [10.22, 8.47, 9.59], "La18": [8.24, 5.7, 6.67], "La21": [10.88, 6.73, 0.54], "La24": [11.03, 4.36, 3.91], "La29": [1.11, 11.71, 10.02], "La37": [11.05, 4.33, 8.98], "O43": [2.9, 7.83, 3.78], "O44": [6.31, 4.18, 11.07], "O46": [8.77, 6.67, 12.42], "O50": [10.12, 6.08, 2.64], "O68": [12.06, 8.33, 2.14], "O69": [11.35, 10.17, 8.5], "O78": [0.92, 4.21, 8.48], "O83": [10.25, 4.0, 11.09], "O84": [0.64, 11.18, 2.39], "O86": [12.22, 9.08, 5.71], "O88": [8.07, 9.96, 10.15], "O89": [8.73, 4.07, 4.85], "O92": [10.16, 8.91, -0.29], "O103": [11.7, 6.86, 10.19], "H105": [10.94, 5.33, 6.57]}}, {"charge": "0", "unpaired_electrons": 1, "carriers": "some trapped elsewhere in the film", "lowest_of_the_charges_tried_at_fermi_levels": "above 3.99 eV and below 4.09 eV", "formation_energy_in_hse06_ev": 4.69, "formation_energy_in_r2scan_ev": 5.04, "bonds_of_the_added_H": "La at 2.63, La at 2.75, La at 2.81 Å", "atoms_with_most_spin": [{"atom": "La6", "spin": 0.23, "from_the_added_atom_angstrom": 4.8, "bonds": "O at 2.26, O at 2.34, O at 2.37, O at 2.38, O at 2.47 Å"}, {"atom": "La9", "spin": 0.19, "from_the_added_atom_angstrom": 4.3, "bonds": "O at 2.29, O at 2.30, O at 2.35, O at 2.37, O at 2.98 Å"}, {"atom": "La28", "spin": 0.17, "from_the_added_atom_angstrom": 4.9, "bonds": "O at 2.27, O at 2.39, O at 2.42, O at 2.43, O at 2.45 Å"}], "other_minima": [{"uncorrected_energy_over_this_in_hse06_ev": 0.17, "unpaired_electrons": 1}, {"uncorrected_energy_over_this_in_hse06_ev": 0.31, "unpaired_electrons": 1}], "unpaired_electrons_tried_in_either_method": [1], "starts": {"HSE06": 6, "r²SCAN": 14}, "largest_force_ev_per_angstrom": 0.03, "relaxed_positions_of_atoms_that_moved_over_0.15_angstrom": {"La2": [9.68, 11.65, 9.86], "La5": [1.58, 9.95, 4.19], "La6": [1.01, 8.7, 7.55], "La9": [10.39, 8.27, 9.59], "La12": [0.63, 1.15, 6.35], "La13": [3.02, 2.04, 9.97], "La18": [8.23, 5.67, 6.7], "La21": [10.84, 6.71, 0.64], "La23": [4.32, 5.59, 8.33], "La24": [11.05, 4.34, 3.96], "La28": [1.35, 5.68, 10.31], "La29": [1.11, 11.85, 9.99], "La34": [9.43, 2.23, 6.63], "La36": [8.21, 5.41, 10.61], "La37": [11.08, 4.18, 9.07], "La40": [7.21, 11.99, 6.82], "O43": [2.91, 7.83, 3.76], "O44": [6.36, 4.19, 11.1], "O46": [8.73, 6.65, 12.51], "O49": [8.81, 6.88, 8.66], "O50": [10.08, 6.05, 2.72], "O52": [8.61, 3.89, 8.32], "O58": [2.13, 10.08, 8.96], "O61": [1.84, 2.94, 5.75], "O67": [3.84, 12.61, 5.77], "O68": [12.04, 8.35, 2.18], "O69": [11.31, 10.15, 8.48], "O71": [0.55, 5.23, 0.5], "O74": [2.68, 9.58, 6.17], "O76": [2.04, 0.76, 8.18], "O78": [0.94, 4.31, 8.55], "O79": [11.36, 2.09, 8.13], "O80": [6.54, 4.16, 2.55], "O81": [6.75, 11.5, 4.58], "O82": [8.02, 12.99, 10.45], "O83": [10.05, 3.71, 11.08], "O86": [12.24, 9.09, 5.69], "O88": [8.01, 9.97, 10.17], "O89": [8.76, 4.03, 4.88], "O92": [10.22, 8.85, -0.35], "O94": [2.46, 6.82, 7.37], "O98": [5.67, 12.67, 8.44], "O99": [9.38, 12.44, 7.67], "O103": [11.33, 6.36, 10.44]}}, {"charge": "−1", "unpaired_electrons": 2, "carriers": "some trapped elsewhere in the film", "lowest_of_the_charges_tried_at_fermi_levels": "above 4.09 eV", "formation_energy_in_hse06_ev": 8.79, "formation_energy_in_r2scan_ev": 8.67, "correction_included_in_hse06_ev": 0.12, "bonds_of_the_added_H": "La at 2.54, La at 2.70, La at 2.77 Å", "atoms_with_most_spin": [{"atom": "La6", "spin": 0.32, "from_the_added_atom_angstrom": 5.0, "bonds": "O at 2.29, O at 2.35, O at 2.37, O at 2.40, O at 2.48 Å"}, {"atom": "La9", "spin": 0.32, "from_the_added_atom_angstrom": 4.5, "bonds": "O at 2.29, O at 2.30, O at 2.37, O at 2.43, O at 3.15 Å"}, {"atom": "La28", "spin": 0.27, "from_the_added_atom_angstrom": 5.0, "bonds": "O at 2.29, O at 2.40, O at 2.41, O at 2.46, O at 2.48 Å"}, {"atom": "H105", "spin": 0.12}], "other_minima": [{"uncorrected_energy_over_this_in_hse06_ev": 0.21, "unpaired_electrons": 0}, {"uncorrected_energy_over_this_in_hse06_ev": 0.34, "unpaired_electrons": 2}, {"uncorrected_energy_over_this_in_hse06_ev": 0.46, "unpaired_electrons": 0}], "unpaired_electrons_tried_in_either_method": [0, 2], "starts": {"HSE06": 6, "r²SCAN": 23}, "largest_force_ev_per_angstrom": 0.028, "relaxed_positions_of_atoms_that_moved_over_0.15_angstrom": {"La2": [9.66, 11.62, 9.85], "La5": [1.59, 9.98, 4.18], "La8": [3.35, 9.17, 10.86], "La9": [10.46, 8.22, 9.53], "La12": [0.63, 1.15, 6.32], "La13": [3.0, 2.08, 9.96], "La18": [8.28, 5.68, 6.72], "La21": [10.86, 6.75, 0.64], "La24": [11.06, 4.34, 3.96], "La27": [11.65, 10.4, 0.88], "La28": [1.37, 5.7, 10.35], "La29": [1.11, 11.87, 9.95], "La34": [9.46, 2.26, 6.64], "La36": [8.25, 5.39, 10.6], "La37": [11.15, 4.19, 9.05], "La40": [7.24, 12.0, 6.81], "O43": [2.93, 7.84, 3.75], "O44": [6.39, 4.18, 11.09], "O46": [8.75, 6.63, 12.52], "O49": [8.8, 6.89, 8.69], "O50": [10.11, 6.07, 2.72], "O56": [12.7, 6.01, 4.34], "O58": [2.12, 10.1, 8.92], "O59": [6.89, 2.07, 6.41], "O61": [1.82, 2.96, 5.72], "O63": [1.44, 10.41, 11.82], "O67": [3.77, 12.61, 5.73], "O68": [12.05, 8.37, 2.19], "O69": [11.31, 10.16, 8.47], "O70": [3.47, 12.0, 10.86], "O71": [0.55, 5.22, 0.53], "O76": [2.06, 0.79, 8.15], "O77": [4.88, 2.58, 4.21], "O78": [1.04, 4.23, 8.62], "O79": [11.39, 2.07, 8.13], "O80": [6.53, 4.15, 2.54], "O81": [6.74, 11.51, 4.58], "O82": [8.01, 12.98, 10.42], "O83": [10.05, 3.67, 11.05], "O86": [12.27, 9.17, 5.62], "O88": [7.94, 10.0, 10.16], "O89": [8.75, 4.05, 4.84], "O90": [7.32, 9.31, 2.36], "O92": [10.13, 8.88, -0.36], "O94": [2.49, 6.83, 7.38], "O98": [5.67, 12.65, 8.39], "O99": [9.4, 12.45, 7.67], "O103": [11.33, 6.3, 10.46], "H105": [10.92, 4.85, 6.61]}}]}